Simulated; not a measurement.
{"formula": "Hg2TeSe", "space_group": "P-4m2", "property": "relaxed structure and formation energy", "method": {"name": "r²SCAN+rVV10", "program": "our DFT code", "known_error": "On compounds with a large volume per atom in our tests, it missed measured formation enthalpies by 0.06 eV per atom and volumes by 1.7% on average. Its competing phases and elements may have used one too. Put on one zero, their energies agreed within 0.13 meV per atom in nine of ten, but about one magnetic run in fifty ended in another state."}, "notes": ["A learned potential took the relaxation's first steps, and DFT finished it. No distortion of lower symmetry was looked for, except any that an order of spins or orbitals brings, so the crystal may be unstable against one.", "The values with spin–orbit coupling rest on a further run, with no atom moved. All the others leave it out. In our tests on six compounds, our DFT code and VASP differed by 0.01 eV per atom on average in the coupling's effect on the formation energy.", "The hull is built from a list of measured and predicted phases of these elements, in the same method. Most of those were relaxed by a learned potential and then loosely by DFT, which in a few left the potential's cell as it was."], "caution": "Some of these results are doubtful; see the notes after them.", "structure": {"cell": {"a": 4.49, "c": 6.313}, "sites": [["Hg", "2g", 0, 0.5, 0.2657], ["Te", "1a", 0, 0, 0], ["Se", "1c", 0.5, 0.5, 0.5]], "relaxed_in": "r²SCAN+rVV10", "before_relaxation": {"source": "a calculated one from the Open Quantum Materials Database", "space_group": "P-4m2", "cell": {"a": 4.541, "c": 6.404}, "sites": [["Hg", "2g", 0, 0.5, 0.2658], ["Te", "1a", 0, 0, 0], ["Se", "1c", 0.5, 0.5, 0.5]]}}, "values": {"formation_energy_eV_per_atom": -0.184, "energy_above_hull_meV_per_atom": 24, "cohesive_energy_eV_per_atom": 1.86, "band_gap_eV": 0.0, "states_at_fermi_level_per_eV_per_atom": 0.007, "unenhanced_sommerfeld_coefficient_mJ_per_K2_per_mol_of_atoms": 0.017, "density_g_per_cm3": 7.93, "volume_Å3_per_atom": 31.82, "magnetic_order": "none", "formation_energy_with_spin_orbit_eV_per_atom": -0.199, "band_gap_with_spin_orbit_eV": 0.0, "states_at_fermi_level_with_spin_orbit_per_eV_per_atom": 0.0, "dimensions_of_bonding": 3, "is_polar": false, "nearest_neighbours_Å": {"Hg–Se": 2.69, "Hg–Te": 2.8}, "neighbours": {"Hg": "2 Se at 2.69 Å and 2 Te at 2.80 Å [HgSe₂Te₂ tetrahedron, angles 106 to 113°]", "Te": "4 Hg at 2.80 Å", "Se": "4 Hg at 2.69 Å"}, "lowest_mixture_of_other_formulas": [{"formula": "HgSe", "space_group": "P3_221", "share_of_atoms": 0.5, "formation_energy_eV_per_atom": -0.254, "structure_is_from": "the Materials Project"}, {"formula": "HgTe", "space_group": "F-43m", "share_of_atoms": 0.5, "formation_energy_eV_per_atom": -0.161, "structure_is_from": "the Materials Project"}], "energy_above_that_mixture_meV_per_atom": 24}, "notes_on_the_results": {"notes": ["The states at the Fermi level are averaged over about 0.1 eV. The mesh of k-points doesn't resolve so few, so they and the Sommerfeld coefficient are only rough.", "Through its 2 Te and 2 Se, Hg shares corners with 12 Hg (Hg–Se/Te–Hg 106 to 113°).", "The formation energy is relative to solid Hg, trigonal Te and trigonal Se.", "Another structure of this formula, one from Alexandria in space group I-42d, lies 7 meV per atom below the crystal. That structure has a formation energy of −0.190 eV per atom and 31.8 Å³ per atom, and is listed with 8 atoms in its primitive cell. On its own mesh of k-points, that structure's gap is zero in r²SCAN+rVV10.", "The HgSe in the mixture lies 24 meV per atom below its usual form, which is in space group F-43m (COD 9000047).", "No lower state came from starting with parallel spins.", "Any gap is under 0.05 eV, as the valence and conduction bands touch or nearly do. They are at most 0.01 eV apart.", "With spin–orbit coupling it has no gap, as the valence and conduction bands touch. Without it there is none, as they touch.", "Its bands, in r²SCAN+rVV10, touch or overlap only slightly, and that functional can close a real gap."]}, "run_times": {"relaxation_and_ground_state": ["The learned potential PET-MAD, first guess at the structure, which DFT may not use (4 atoms): 14 s on 4 vCPUs (AMD EPYC).", "Our DFT code, r²SCAN+rVV10 single point, 4 runs (4 atoms): from 10 s (64 k-points, spin-polarised) to 15 s (256 k-points, spin-polarised, light settings) on 4 vCPUs (AMD EPYC), summing to 48 s.", "Our DFT code, r²SCAN+rVV10 relaxation (4 atoms, 256 k-points, 4 steps): 17 s on 4 vCPUs (AMD EPYC).", "Our DFT code, r²SCAN+rVV10 relaxation (4 atoms, 1,694 k-points, 3 steps): 20 s on 16 vCPUs (AMD EPYC).", "Our DFT code, r²SCAN+rVV10 single point with band energies, 2 runs (4 atoms, 360 k-points): 13 s (bands at 3 k-points) and 19 s (bands at 186 k-points) on 4 vCPUs (AMD EPYC).", "Our DFT code, r²SCAN+rVV10 single point with band energies (4 atoms, 360 k-points, bands at 539 k-points): 10 s on 16 vCPUs (AMD EPYC).", "Our DFT code, r²SCAN+rVV10 single point with density of states (4 atoms, 1,521 k-points): 36 s on 4 vCPUs (AMD EPYC).", "Our DFT code, r²SCAN+rVV10+SOC single point with density of states (4 atoms, 1,521 k-points): 67 s on 16 vCPUs (AMD EPYC).", "Our DFT code, r²SCAN+rVV10+SOC single point with band energies, 2 runs (4 atoms, 1,521 k-points): 19 s (bands at 10 k-points) and 20 s (with a search for the band edges over many further k-points) on 16 vCPUs (AMD EPYC).", "Together these used 46 vCPU-minutes."]}}